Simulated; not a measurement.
{"formula": "Y4AuTe", "space_group": "Pnma", "property": "electric field gradients and quadrupole couplings", "method": {"name": "r²SCAN", "program": "dft", "known_error": "These runs use the DFT code's usual PAW data, as the ground state did."}, "notes": ["The gradients are for atoms at rest. Vzz is the tensor's principal value of largest size. A coupling is the size of eQVzz/h, for the isotope's tabulated quadrupole moment Q (Stone, IAEA, INDC(NDS)-0833, 2021). A site's number counts its element's sites in the structure's order.", "Spin–orbit coupling is left out, which can move the gradients at and beside Au and Te. In our tests it moved some heavy elements' by next to nothing, and Bi's in Bi₂Se₃ by over half.", "The gradients are those of the magnetic state, whose order, uneven filling of the orbitals or slight distortion can give a site a gradient or an asymmetry that the structure's symmetry forbids. Where it makes a site's atoms differ, the largest is given. An NQR line leaves out the hyperfine field of that order, which would split it.", "The remaining notes are on the crystal's structure and ground state.", "r²SCAN can give a metal moments that are too large, or that the real one lacks, and can choose the wrong order."], "caution": "Some of these results are doubtful; see the notes after them.", "values": {"sites": {"Y1": {"Vzz_1e21_V_per_m2": -3.73, "asymmetry": 0.62}, "Y2": {"Vzz_1e21_V_per_m2": 3.63, "asymmetry": 0.67}, "Y3": {"Vzz_1e21_V_per_m2": -5.64, "asymmetry": 0.57}, "Y4": {"Vzz_1e21_V_per_m2": -7.86, "asymmetry": 0.28}, "Au": {"Vzz_1e21_V_per_m2": -19.1, "asymmetry": 0.76, "Vzz_axis": "at 80° to its shortest bond (to Y)", "isotope": "197Au", "quadrupole_coupling_size_MHz": 252, "highest_NQR_line_MHz": 138}, "Te": {"Vzz_1e21_V_per_m2": -7.73, "asymmetry": 0.7}}}, "structure": {"cell": {"a": 8.395, "b": 4.064, "c": 19.373}, "sites": [["Y", "4c", 0.0228, 0.25, 0.2167], ["Y", "4c", 0.015, 0.25, 0.9298], ["Y", "4c", 0.1281, 0.25, 0.4429], ["Y", "4c", 0.1563, 0.25, 0.6503], ["Au", "4c", 0.2429, 0.25, 0.0506], ["Te", "4c", 0.2764, 0.25, 0.8114]], "relaxed_in": "r²SCAN", "starting_structure": "a calculated one from the Alexandria database"}, "ground_state": {"method": "r²SCAN", "program": "dft", "energy_above_hull_meV_per_atom": 44, "magnetic_order": "ferromagnetic", "kind_of_order_is_decided_in_this_method": false}, "notes_on_the_results": {"notes": ["By Löwdin's projections in the DFT code, Au's d orbitals hold 9.52 electrons, and dxy + dx²−y² − (dxz + dyz)/2 − dz² is −0.01, with z along the axis of Vzz. These counts move charge from anions to cations, so they compare only between sites with like neighbours, and to about 0.03 electron. A positive imbalance makes Vzz more positive, but uneven p orbitals, which aren't counted, often outweigh it.", "The gradient at Au is less sure than the known error says. Those of linear gold(I) were 11 to 38% too small, and those of square-planar gold(III) up to 1.9 mm/s off, most of all where the measured one is near zero.", "At Y1, Y2, Y3, Y4 and Te, a coarser mesh of k-points may change the gradient by up to a quarter, or by 0.04 × 10²¹ V/m² where it is small.", "The remaining notes are on the crystal's structure and ground state.", "The magnetic order is undecided, since the lowest states are too close to rank with confidence."]}, "run_times": {"this_property": ["r²SCAN single point with electric field gradients (24 atoms, 312 k-points, spin-polarised): 4.3 min on 16 vCPUs (Intel Xeon).", "r²SCAN single point with electric field gradients on a coarser k-mesh as a check (24 atoms, 140 k-points, spin-polarised): 2.6 min on 16 vCPUs (Intel Xeon).", "r²SCAN single point (24 atoms, 140 k-points, spin-polarised): 2.3 min on 16 vCPUs (Intel Xeon).", "Together these used 2.4 vCPU-hours."]}}